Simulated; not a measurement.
{"formula": "Ba2LaTaO6", "space_group": "R-3", "property": "effective masses", "method": {"name": "r²SCAN without spin–orbit coupling or phonons, as the bare bands' conductivity masses, averaged over each edge's carriers at 300 K", "program": "The DFT code and BoltzTraP2 26.3.1", "known_error": "We have no test on bands as narrow as its holes', whose masses depend strongly on the functional, and whose real carriers often hop as small polarons, while in our tests the electrons' masses of 12 semiconductors were 8% off HSE06's."}, "notes": ["A carrier's mass is the harmonic mean over directions.", "The distance to the next band is the least at one k-point, among the states within 0.1 eV of the edge.", "Spin–orbit coupling on its heavy atoms can change the masses markedly.", "Coordinates of k are in the reciprocal axes of the conventional cell.", "The remaining notes are on the crystal's structure and ground state.", "In a wide-gap oxide of Ti, V, Nb, Ta, Mo or W, the gap in r²SCAN is typically 0 to 15% below the measured edge of absorption, by our tests."], "structure": {"cell": {"a": 6.156, "c": 14.806}, "sites": [["Ba", "6c", 0, 0, 0.2525], ["La", "3a", 0, 0, 0], ["Ta", "3b", 0, 0, 0.5], ["O", "18f", 0.034, 0.4571, 0.2444]], "relaxed_in": "r²SCAN", "starting_structure": "a calculated one from the Materials Project"}, "values": {"electron_mass_mₑ": 0.95, "electron_masses_by_direction_mₑ": {"in the ab plane": 0.95, "along c": 0.93}, "electron_density_of_states_mass_mₑ": 1.9, "effective_density_of_conduction_states_at_300_K_per_cm3": 6.4e+19, "conduction_bottom_at": "Γ", "distance_to_the_next_conduction_band_eV": 0.1, "hole_mass_mₑ": 3.0, "hole_masses_by_direction_mₑ": {"in the ab plane": 2.7, "along c": 3.9}, "hole_density_of_states_mass_mₑ": 11, "effective_density_of_valence_states_at_300_K_per_cm3": 9e+20, "valence_top_at": "near k = (0.17, 0.37, 1.09)", "distance_to_the_next_valence_band_eV": 0.01}, "ground_state": {"method": "r²SCAN", "program": "dft", "energy_above_hull_meV_per_atom": 0, "magnetic_order": "none"}, "run_times": {"this_property": ["r²SCAN single point with band energies, 3 runs (10 atoms, 4×4×4 k-mesh): from 6 s (bands at 60 k-points) to 9 s (bands at 42 k-points) on 4 vCPUs, summing to 21 s.", "r²SCAN single point with band energies, 4 runs (10 atoms, 4×4×4 k-mesh): from 8 s (bands at 269 k-points) to 11 s (bands at 320 k-points) on 16 vCPUs (AMD EPYC), summing to 39 s.", "BoltzTraP2, band interpolation and Boltzmann transport (10 atoms, 9 bands, 624 irreducible k-points): 48 s on 4 vCPUs (AMD EPYC).", "Together these used 15 vCPU-minutes."]}}